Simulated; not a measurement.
{"formula": "CuSCN", "space_group": "R3m", "property": "effective masses", "method": {"name": "r²SCAN without spin–orbit coupling or phonons, as the bare bands' conductivity masses, averaged over each edge's carriers at 300 K", "program": "The DFT code and BoltzTraP2 26.3.1", "known_error": "In our tests against HSE06 with spin–orbit coupling, r²SCAN's mean masses were 8% off for the electrons of 12 semiconductors and 13% off for the holes of nine, which were mostly too light."}, "notes": ["A carrier's mass is the harmonic mean over directions.", "The distance to the next band is the least at one k-point, among the states within 0.1 eV of the edge.", "Spin–orbit coupling splits a degenerate valence top, and can make the holes' density-of-states mass lighter.", "Coordinates of k are in the reciprocal axes of the conventional cell.", "The remaining notes are on the crystal's structure and ground state.", "r²SCAN puts Cu's and Ag's filled d levels too high, so such a compound's gap is typically 0.6 to 1.1 eV too narrow, and can close."], "caution": "Some of these results are doubtful; see the notes after them.", "values": {"electron_mass_mₑ": 1.7, "electron_masses_by_direction_mₑ": {"in the ab plane": 2.0, "along c": 1.4}, "electron_density_of_states_mass_mₑ": 6.4, "effective_density_of_conduction_states_at_300_K_per_cm3": 4.1e+20, "conduction_bottom_at": "near k = (0.44, 0, 0.92)", "distance_to_the_next_conduction_band_eV": 1.34, "hole_mass_mₑ": 0.87, "hole_masses_by_direction_mₑ": {"in the ab plane": 0.86, "along c": 0.88}, "hole_density_of_states_mass_mₑ": 1.6, "effective_density_of_valence_states_at_300_K_per_cm3": 5.3e+19, "valence_top_at": "zone-boundary point k = (0, 0, 1.5)", "distance_to_the_next_valence_band_eV": 0.0}, "structure": {"cell": {"a": 3.788, "c": 16.378}, "sites": [["Cu", "3a", 0, 0, 0], ["C", "3a", 0, 0, 0.1861], ["N", "3a", 0, 0, 0.115], ["S", "3a", 0, 0, 0.2876]], "relaxed_in": "r²SCAN", "starting_structure": "a calculated one from the Materials Project"}, "ground_state": {"method": "r²SCAN", "program": "dft", "energy_above_hull_meV_per_atom": 286, "magnetic_order": "none"}, "notes_on_the_results": {"notes": ["Two bands meet at the valence top.", "HSE06 puts the conduction bottom at zone-boundary point k = (0.5, 0, 0.5), so the electrons' masses may differ from these."]}, "run_times": {"this_property": ["r²SCAN single point with band energies, 6 runs (4 atoms, 196 k-points): from 3 s (bands at 1 k-point) to 9 s (bands at 320 k-points) on 4 vCPUs (AMD EPYC), summing to 42 s.", "BoltzTraP2, band interpolation and Boltzmann transport (4 atoms, 3 bands, 600 irreducible k-points): 11 s on 4 vCPUs (AMD EPYC).", "Together these used 3.5 vCPU-minutes."]}}